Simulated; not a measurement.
{"formula": "Ge4Te3Se", "space_group": "R3m", "property": "piezoelectric response", "method": {"name": "r²SCAN+rVV10, from the Berry phases and stresses of strained cells, the Born charges and the vibrations at Γ, at 0 K, with the response to a field in r²SCAN", "program": "dft", "known_error": "In our tests of r²SCAN on three crystals like wurtzite, d₃₃ was 2 to 20% from the measured one, and a soft crystal's coefficients, or those whose electrons' and atoms' parts largely cancel, can be much further off."}, "notes": ["The coefficients are the independent ones of one domain, in Voigt's notation, with x along a and y in the plane of a and b. e is for a held strain, and d for a free crystal.", "The remaining notes are on the crystal's structure and ground state.", "The ground state's two gaps alone don't show whether spin–orbit coupling has inverted the bands."], "caution": "Some of these results are doubtful; see the notes after them.", "structure": {"cell": {"a": 8.236, "c": 10.785}, "sites": [["Ge", "3a", 0, 0, 0], ["Ge", "9b", 0.1575, 0.8425, 0.3335], ["Te", "9b", 0.1664, 0.8336, 0.802], ["Se", "3a", 0, 0, 0.4559]], "relaxed_in": "r²SCAN+rVV10", "starting_structure": "an ordered model of a disordered alloy, made by putting other elements into a structure from the Materials Project or the Crystallography Open Database and relaxing it with the learned potential PET-OMat"}, "values": {"largest_longitudinal_e_C_per_m2": 2.73, "largest_longitudinal_d_pC_per_N": 87.6, "largest_shear_d_pC_per_N": 171, "size_of_hydrostatic_d_pC_per_N": 37.0, "largest_longitudinal_g_mV_m_per_N": 129, "largest_thickness_coupling_k2_percent": 19.5, "largest_shear_thickness_coupling_k2_percent": 27.9, "largest_clamped_film_e31f_C_per_m2": 3.63, "largest_harvesting_figure_GPa": 11.2, "e_C_per_m2": {"e15": 2.49, "e22": 1.01, "e31": -0.33, "e33": 1.97}, "d_pC_per_N": {"d15": 134, "d22": 52.8, "d31": -18.1, "d33": 73.3}, "elastic_constants_GPa": {"C11": 95.1, "C12": 21.4, "C13": 24.4, "C33": 38.9, "C44": 35.3, "C14": 21.4}}, "ground_state": {"method": "r²SCAN+rVV10", "program": "dft", "energy_above_hull_meV_per_atom": 47, "magnetic_order": "none"}, "notes_on_the_results": {"notes": ["The longitudinal e is largest in size along (x, y, z) = (0.00, 0.78, 0.63), at +2.73 C/m². Of that, −0.27 comes from the electrons with the atoms held, and +3.00 from the atoms' shifts, to which the vibration at 88 cm⁻¹ (78% Ge and 12% Te, by kinetic energy) gives +1.64.", "A plate's most nearly longitudinal thickness vibration has a coupling k² of up to 19.5%, with the plate's normal along c. Along it, the static permittivity with the cell held is 46.4, and the stiffness against stretching is 39 GPa. A shear thickness vibration's k² is up to 27.9%, with the normal along a. Its motion is along (x, y, z) = (0.00, 0.74, −0.67), with an e of 2.42 C/m² in size and a stiffness at zero field of 14.8 GPa. The static permittivity along that normal is 116.", "In a film that its substrate holds in the plane, the transverse coefficient e₃₁,f, which is the charge on its faces for a stretch in the plane, is up to 3.63 C/m² in size, with the film's normal along (x, y, z) = (0.00, 0.99, 0.16). With that normal, e₃₁,f is −3.63 C/m² for a stretch along (x, y, z) = (1.00, 0.00, 0.00), against −0.81 for one across that. Of the −3.63, −1.05 comes from the electrons with the atoms held, and −2.58 from the atoms' shifts, to which the vibration at 88 cm⁻¹ (78% Ge and 12% Te, by kinetic energy) gives −2.13. The harvesting figure e₃₁,f²/ε is up to 11.2 GPa, with the normal along (x, y, z) = (0.00, 0.86, 0.51), where e₃₁,f is 3.40 C/m² in size and the film's relative permittivity is 117.", "In size, the largest longitudinal d is 87.6 pC/N, along (x, y, z) = (0.00, 0.82, 0.57). The largest voltage coefficient g of a plate with electrodes on its faces, which is d over the free crystal's permittivity, both along its normal, is 129 mV m/N, along c. The largest shear coefficient of any cut is 171 pC/N in size, with the field along a, and the shear in a plane that contains the field. The hydrostatic coefficient, which is the polarisation that an equal pressure on all sides gives, is 37.0 pC/N in size. For a field along the polar axis, in whichever sense gives the larger result, the least of the three principal strain coefficients is −18.1 pC/N.", "Spin–orbit coupling may invert the bands, and these values, which leave it out, could then be far off.", "The remaining notes are on the crystal's structure and ground state.", "In r²SCAN+rVV10, a gap as narrow as this crystal's is often half the real one, or less."]}, "run_times": {"this_property": ["r²SCAN+rVV10 finite-difference Γ-point phonons with their ground state (8 atoms, 196 k-points): 9.5 min on 4 vCPUs (Intel Xeon Platinum 8375C).", "r²SCAN DFPT permittivity and Born charges with their ground state (8 atoms, 196 k-points, 2,000-point k-mesh for the density and further k-points of its own for the field's response): 3.4 min on 16 vCPUs (AMD EPYC).", "r²SCAN+rVV10 single point with Berry-phase polarisation, 3 runs (8 atoms, 8×8×8 k-mesh): 2.9 to 4.0 min each on 4 vCPUs (Intel Xeon), summing to 10 min.", "r²SCAN+rVV10 single point with Berry-phase polarisation, 2 runs (8 atoms, 8×8×8 k-mesh): 59 to 67 s each on 16 vCPUs.", "Together these used 2.8 vCPU-hours."]}}